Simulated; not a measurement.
{"material": "amorphous Sc₄₆Al₃₃La₂₁ oxide", "nominal_atomic_percent": {"Al": 13.2, "La": 8.4, "O": 60.0, "Sc": 18.4}, "how_its_cells_were_made": "The learned potential PET-MAD-S 1.6 cooled 6 melts of about 100 atoms (starting temperature 3600 to 3900 K) at 78 to 86 K/ps, with its pressure corrected to DFT's, to 45% of their starting temperature, and then to 300 K in a few ps. VASP, in r²SCAN+rVV10 without spin, then relaxed each glass's atoms and volume at 0 K. Springs kept the hot anions from pairing. So fast a quench leaves more disorder than a real glass has, and the composition may really crystallise or unmix.", "cell": "Number 2 of 6. One cell's values scatter about the glass's.", "atoms_in_the_cell": {"Al": 13, "La": 9, "O": 60, "Sc": 18}, "structure": {"method": "A learned potential's quench, last relaxed in r²SCAN+rVV10 by our DFT code.", "cubic_cell_side_angstrom": 10.897, "positions_angstrom": {"Al": [[1.79, 7.18, 8.76], [1.06, 6.65, 6.06], [5.47, 1.11, 10.26], [9.32, 7.55, 10.36], [3.23, 1.73, 0.68], [3.42, 1.29, 6.44], [2.01, 0.9, 3.46], [1.65, 8.44, 3.82], [0.73, 1.71, 9.57], [6.37, 8.42, 5.6], [9.92, 0.85, 7.1], [6.67, 7.05, 3.07], [0.53, 5.16, 3.61]], "La": [[3.76, 4.12, 9.29], [7.24, 9.51, 0.75], [6.27, 3.21, 6.75], [2.69, 6.24, 1.52], [8.39, 2.77, 9.86], [9.35, 10.34, 4.41], [0.18, 10.36, 1.0], [7.16, 10.43, 8.0], [1.08, 3.34, 6.45]], "O": [[7.07, 1.25, 0.24], [10.55, 8.09, 0.6], [8.25, 6.96, 0.77], [5.78, 7.86, 1.8], [4.01, 4.66, 2.95], [5.55, 7.56, 9.73], [1.15, 4.42, 2.13], [5.89, 10.22, 9.89], [5.0, 1.4, 5.64], [7.31, 9.92, 5.52], [4.05, 6.79, 6.63], [10.16, 1.48, 5.51], [5.71, 4.9, 8.29], [2.94, 10.62, 6.98], [3.12, 2.63, 7.56], [4.59, 4.12, 5.47], [7.59, 7.37, 6.7], [5.84, 2.52, 2.9], [1.81, 5.43, 5.0], [8.54, 8.88, 9.46], [5.54, 8.86, 7.19], [8.94, 2.95, 2.3], [4.52, 5.36, 0.33], [9.98, 4.36, 0.23], [8.8, 10.63, 1.99], [3.9, 0.32, 10.79], [1.36, 5.86, 7.62], [2.94, 8.51, 8.56], [0.41, 8.25, 8.49], [9.53, 6.37, 9.08], [3.3, 7.55, 3.51], [7.1, 4.35, 0.2], [7.78, 1.26, 4.23], [10.18, 6.81, 5.98], [6.04, 6.86, 4.69], [6.75, 5.44, 2.42], [0.87, 6.9, 3.1], [9.73, 9.98, 7.0], [0.16, 3.34, 8.75], [1.69, 8.26, 5.63], [0.5, 1.2, 2.62], [2.45, 1.77, 4.97], [0.57, 1.08, 7.84], [1.84, 2.51, 10.8], [8.5, 1.56, 7.81], [10.24, 1.56, 10.75], [0.03, 9.15, 3.25], [1.31, 10.84, 9.91], [10.85, 3.77, 4.53], [8.18, 7.86, 3.61], [8.09, 4.25, 5.55], [4.93, 9.31, 4.74], [5.9, 10.58, 2.49], [3.17, 1.72, 2.42], [9.58, 5.63, 3.26], [2.45, 10.07, 3.42], [4.64, 2.68, 0.11], [3.29, 8.6, 0.9], [1.9, 6.02, 10.09], [5.94, 1.77, 8.67]], "Sc": [[3.65, 8.81, 6.37], [0.11, 5.1, 9.57], [6.23, 6.35, 0.21], [9.93, 7.53, 2.48], [8.47, 6.16, 5.13], [6.02, 0.17, 4.43], [9.49, 7.96, 7.62], [0.13, 2.88, 1.43], [4.24, 9.17, 2.65], [5.47, 3.99, 1.57], [4.01, 5.89, 4.78], [7.49, 1.44, 2.21], [8.55, 4.87, 1.59], [1.31, 10.04, 8.13], [9.11, 2.9, 4.44], [5.71, 6.88, 7.85], [4.16, 2.9, 3.94], [4.07, 9.22, 10.12]]}}, "density": {"method": "The volume that VASP's r²SCAN+rVV10 gave after the learned potential's quench.", "known_error": "It was 4% from the measured density (root mean square) in 45 oxide glasses and dense films.", "g_per_cm3": 4.32}, "thermal_conductivity": {"method": "Calculated by the harmonic theory of Allen and Feldman, in r²SCAN+rVV10 without spin, by our plane-wave PAW DFT code. That relaxed the cell's atoms again at its volume, to 0.003 eV/Å, and found its force constants by perturbation theory, at 500 eV and Γ. They were interpolated to 4×4×4 wavevectors, with the long-ranged forces of the Born charges. A mode's diffusivity sums its couplings to the others by the heat flux, and we gave that sum's delta function a Gaussian's standard deviation of 1.2 meV, which is four spacings of the lower half of the modes. The modes have Bose–Einstein statistics, and the structure is frozen at every temperature. Anharmonicity, the long free paths of sound waves, any electrons' heat and a film's interfaces are left out.", "known_error": "It usually reads low, and it failed its check on films. For about 55 bulk oxide glasses at room temperature, it gave a median 0.8 of the measured value, and 0.65 to 1.1 for eight in ten. About a quarter of those were measured as diffusivities, which we multiplied by our own heat capacities. For 19 oxide and nitride films the median was 0.8 too, but that range was 0.5 to 1.6, and it predicted the changes between one laboratory's films no better than assuming none. In–Zn and In–Ga–Zn oxides read 0.45 to 0.75, and no oxide of Hf or Zr could be checked. Other temperatures are nearly unchecked, and the cold values can be much lower still, as Si₃N₄'s was at 100 K.", "at_300_k_w_per_m_k": 0.958, "along_x_y_and_z_at_300_k_w_per_m_k": [0.897, 1.01, 0.966], "by_temperature_w_per_m_k": {"100 K": 0.428, "150 K": 0.632, "200 K": 0.78, "250 K": 0.885, "300 K": 0.958, "400 K": 1.05, "500 K": 1.1, "600 K": 1.13}}, "dielectric_response": {"method": "Perturbation theory in r²SCAN+rVV10 by our DFT code, on a shifted 2×2×2 mesh, with the ions' part from the harmonic modes at Γ. One soft mode can dominate that part in a cell.", "known_error": "These weren't themselves checked against measurements. In 356 oxide cells both constants were a median 2% above those of a method in VASP, whose static constant erred by about 25% against measured oxides. That one was 1.6 to 1.8 times too high for five of nine films with much La or Zr, and only 0.4 to 0.6 of the four highest measured constants, those of Nb₂O₅, SrTa₂O₆, LaLuO₃ and a bismuth borate.", "electronic_dielectric_constant": 3.8, "static_dielectric_constant": 16.8, "mean_born_charges_e": {"Al": 2.75, "La": 4.13, "O": -2.3, "Sc": 3.61}}, "run_times": ["r²SCAN+rVV10 relaxation, perturbation theory with a field and Allen–Feldman sums in our DFT code (100 atoms): 587 s on 16 vCPUs (AMD EPYC)."]}